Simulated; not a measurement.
{"material": "HfO2 with Al on 6.25% of the cation sites and compensating vacancies on 1.56% of the O sites, as a (111) film at -1% biaxial strain", "wanted": "its permittivity, stiffness and piezoelectric constants", "series": ["Fluorite oxides with 2 Al on cation sites and 1 anion vacancy, in a cell of 32 formula units, as a (111) film at -1% strain: the host changes", "HfO2 with 2 Al on cation sites and 1 anion vacancy, in a cell of 32 formula units, as a (111) film: the strain changes", "HfO2 with 2 X on cation sites and 1 anion vacancy, in a cell of 32 formula units, as a (111) film at -1% strain: the element X changes"], "method": "Plane-wave PAW DFT in our DFT code, at 0 K, in a neutral periodic cell of 32 formula units, Hf30Al2O63, with a smooth cutoff centred at 570 eV (510 in HSE06). Structures were searched with the learned potential PET-MAD, and relaxed on the forces of r²SCAN+rVV10. The cations are in one fixed quasi-random arrangement. Vacancies and guest anions are on the lowest sites that a search of each stress-free phase found. The search for the tetragonal phase leans against forms in which Hf and Zr lose their eighth bond, so such a form can lie lower. The film is a bulk cell with no surfaces, whose plane is held at this strain from the same composition's stress-free polar phase (positive is tensile). It can stretch and shear out of that plane. The other phases are clamped to that plane, each in the lowest of the orientations that fit it best. One that wasn't found may last in an orientation that fits less well. Values in r²SCAN, PBEsol and LDA are each relaxed again in that functional, on its own lattice. Gaps are between the last filled and the first empty level on four k-points that include Γ, after a search for lower electronic states, and HSE06's are on the r²SCAN+rVV10 structures. Optical permittivities and Born charges are by perturbation theory, on k-points that our DFT code refines. The ions' harmonic response, the stiffness and the Berry phases are by finite differences on the k-point (¼, ¼, ¼).", "definitions": "Permittivities are relative and at fixed strain, stiffnesses are at fixed field, and piezoelectric constants are the proper ones. All are those of one domain, with no part from moving walls, hopping defects or a change of phase. Axes 1, 2 and 3 are x, y and z, which lie along or near each cell's a, b and c. In the polar phase a is the long axis, and c points along the polarisation as counted from the fluorite structure. The tetragonal phase has a cell like the fluorite's, and its fourfold axis is that of its largest shift, which is usually a. d33f is along the normal of the film, with the plane across it clamped. A mean is a third of the trace. Stiffnesses are the slopes of the stress in the strained state, and C13 is that of σ3. The effective polar frequency is that at which one vibration with all the Born charges' strength would give the ions' part of the permittivity. The shifts are means along axis 3, for a field or a strain along it, and linearity is tested only there. Coordinations are Hoppe's effective ones.", "known_errors": ["Mean errors of r²SCAN+rVV10 against measurements at room temperature, with marks that were set beforehand: monoclinic and polar fluorites' static permittivity, 17% on 4 values (mark 25%); bulk yttria-stabilised zirconia's static permittivity, 21% on 4 values (mark 20%) and 44% on 1 change with doping, which misses; doped tetragonal and cubic films' static permittivity, 41% on 6 values (mark 25%), which misses; yttria-stabilised zirconia's optical permittivity, 9% on 1 value (mark 10%).", "For HfO2 and its alloys alone, the sizes were off by these amounts: static permittivity −31 to +145% (8 values).", "For ZrO2 and its alloys alone, the sizes were off by these amounts: static permittivity −11 to +27% (6 values); optical permittivity +9% (1 value).", "Laboratories differ by up to about half on these permittivities. Stiffnesses, piezoelectric constants, strained films and uncompensated vacancies weren't checked against measurements.", "Against denser k-meshes, in one or two doped cells, the semilocal permittivities, stiffnesses and e33 moved by 0.2% at most, and the shears' e by under 2%, but the one k-point splits tetragonal HfO2's two equal principal values by up to 6%.", "In 16 polar cells VASP, along our DFT code's patterns of shifts, differed on average by 2.9% in the ions' part of ε33, 3.7% in e33 and 0.6% in C33.", "In 3 doped hafnias, the standard deviation between two or three quasi-random arrangements was 0 to 2% in the monoclinic phase's mean static permittivity, 1 to 5% in the polar one's, 18 to 39% in the tetragonal one's and 7 to 43% in e33.", "In 5 doped zirconias, the standard deviation between two or three quasi-random arrangements was 0 to 1% in the monoclinic phase's mean static permittivity, 1 to 10% in the polar one's, 2 to 7% in the tetragonal one's and 3 to 32% in e33."], "doubts": ["Some of these results are doubtful; see the notes after them."], "phases": {"polar orthorhombic (Pca2₁)": {"mean_static_permittivity": {"r²SCAN+rVV10": 23.0, "r²SCAN": 23.6, "PBEsol": 24.2, "LDA": 23.0}, "static_permittivity_normal_to_the_film": {"r²SCAN+rVV10": 24.3, "r²SCAN": 24.7, "PBEsol": 25.6, "LDA": 24.9}, "static_permittivity_11_22_33": {"r²SCAN+rVV10": [18.6, 22.7, 27.7], "r²SCAN": [18.9, 23.6, 28.3], "PBEsol": [19.8, 24.3, 28.5], "LDA": [18.9, 23.2, 26.9]}, "mean_optical_permittivity": {"r²SCAN+rVV10": 4.64, "r²SCAN": 4.61, "PBEsol": 5.03, "LDA": 5.06}, "e33_C_per_m2": {"r²SCAN+rVV10": -1.62, "r²SCAN": -1.47, "PBEsol": -1.45, "LDA": -1.52}, "e31_C_per_m2": {"r²SCAN+rVV10": -1.5, "r²SCAN": -1.63, "PBEsol": -1.21, "LDA": -0.95}, "e32_C_per_m2": {"r²SCAN+rVV10": -1.7, "r²SCAN": -1.65, "PBEsol": -1.59, "LDA": -1.57}, "e15_C_per_m2": {"r²SCAN+rVV10": -0.25, "r²SCAN": -0.27, "PBEsol": -0.21, "LDA": -0.12}, "e24_C_per_m2": {"r²SCAN+rVV10": 0.79, "r²SCAN": 0.83, "PBEsol": 0.86, "LDA": 0.88}, "d33f_pm_per_V": {"r²SCAN+rVV10": -5.22, "r²SCAN": -5.36, "PBEsol": -4.9, "LDA": -4.47}, "C11_C22_C33_GPa": {"r²SCAN+rVV10": [370, 416, 417], "r²SCAN": [346, 411, 414], "PBEsol": [358, 397, 399], "LDA": [398, 419, 419]}, "C23_C13_C12_GPa": {"r²SCAN+rVV10": [140, 115, 147], "r²SCAN": [137, 105, 138], "PBEsol": [137, 117, 146], "LDA": [148, 136, 164]}, "C44_C55_C66_GPa": {"r²SCAN+rVV10": [81, 66, 112], "r²SCAN": [78, 57, 105], "PBEsol": [74, 65, 105], "LDA": [81, 75, 115]}, "gap_eV": {"r²SCAN+rVV10": 4.36, "r²SCAN": 4.38, "PBEsol": 3.87, "LDA": 3.87, "HSE06": 5.5}, "lattice_constants_A": {"r²SCAN+rVV10": [5.201, 4.989, 5.007], "r²SCAN": [5.224, 4.999, 5.023], "PBEsol": [5.197, 4.989, 5.006], "LDA": [5.144, 4.951, 4.961]}, "what_explains_them_in_r²SCAN+rVV10": {"angles_deg": [89.3, 89.4, 89.2], "volume_per_cation_site_A3": 32.47, "density_g_per_cm3": 10.253, "by_element": {"Al": {"coordination": 5.0, "bond_A": 1.895, "bader_charge_e": 2.6, "mean_born_charge_e": 3.35, "shift_against_O_pm_per_MV_per_cm": 1.2, "shift_against_O_pm_per_percent_of_strain": -1.9}, "Hf": {"coordination": 6.6, "bond_A": 2.117, "bader_charge_e": 2.73, "mean_born_charge_e": 5.16, "shift_against_O_pm_per_MV_per_cm": 0.96, "shift_against_O_pm_per_percent_of_strain": -1.05}, "O": {"coordination": 3.3, "bond_A": 2.101, "bader_charge_e": -1.38, "mean_born_charge_e": -2.56}}, "mean_stress_in_the_plane_GPa": -3.8, "anions'_mean_polar_shift_A": 0.244, "vacancies'_and_guest_anions'_sites": [{"what": "anion vacancy", "bonded_sites": ["Al", "Hf", "Hf"], "nearest_dopant_A": 2.1}], "effective_polar_frequency_per_cm": 292, "ions'_part_of_the_permittivity_33": {"linear": 23.1, "between fields of ±1 MV/cm": 23.2}, "with_the_ions_clamped": {"e33_C_per_m2": 0.55, "C33_GPa": 475}, "ions'_part_of_e33_C_per_m2": {"linear": -2.17, "between strains of ±0.5%": -2.17}}}, "tetragonal (P4₂/nmc)": {"orientation": "It has its fourfold axis at about 55° to the film's normal.", "mean_static_permittivity": {"r²SCAN+rVV10": 26.3, "r²SCAN": 26.9, "PBEsol": 27.9, "LDA": 26.9}, "static_permittivity_normal_to_the_film": {"r²SCAN+rVV10": 27.7, "r²SCAN": 28.0, "PBEsol": 29.4, "LDA": 28.8}, "static_permittivity's_principal_values": {"r²SCAN+rVV10": [19.6, 26.6, 32.7], "r²SCAN": [19.8, 27.5, 33.3], "PBEsol": [20.6, 27.9, 35.1], "LDA": [20.3, 26.6, 33.8]}, "mean_optical_permittivity": {"r²SCAN+rVV10": 4.61, "r²SCAN": 4.59, "PBEsol": 5.01, "LDA": 5.03}, "gap_eV": {"r²SCAN+rVV10": 4.69, "r²SCAN": 4.72, "PBEsol": 4.14, "LDA": 4.11, "HSE06": 5.86}, "lattice_constants_A": {"r²SCAN+rVV10": [5.179, 5.043, 5.041], "r²SCAN": [5.199, 5.056, 5.054], "PBEsol": [5.174, 5.044, 5.041], "LDA": [5.121, 5.001, 4.998]}, "share_of_Hf_and_Zr_with_eight_bonds_of_those_that_vacancies_allow": {"r²SCAN+rVV10": 0.3, "r²SCAN": 0.3, "PBEsol": 0.3, "LDA": 0.34}, "what_explains_them_in_r²SCAN+rVV10": {"angles_deg": [88.3, 89.3, 88.9], "volume_per_cation_site_A3": 32.89, "density_g_per_cm3": 10.124, "by_element": {"Al": {"coordination": 4.0, "bond_A": 1.792, "bader_charge_e": 2.58, "mean_born_charge_e": 3.09, "shift_against_O_pm_per_MV_per_cm": 0.63}, "Hf": {"coordination": 6.5, "bond_A": 2.123, "bader_charge_e": 2.73, "mean_born_charge_e": 5.16, "shift_against_O_pm_per_MV_per_cm": 1.05}, "O": {"coordination": 3.2, "bond_A": 2.096, "bader_charge_e": -1.38, "mean_born_charge_e": -2.56}}, "mean_stress_in_the_plane_GPa": -1.1, "anions'_mean_tetragonal_shift_along_a_b_c_A": [0.3, 0.01, 0.03], "vacancies'_and_guest_anions'_sites": [{"what": "anion vacancy", "bonded_sites": ["Al", "Hf", "Hf", "Hf"], "nearest_dopant_A": 2.1}], "effective_polar_frequency_per_cm": 265, "ions'_part_of_the_permittivity_33": {"linear": 25.2, "between fields of ±1 MV/cm": 25.3}}}, "monoclinic (P2₁/c)": {"orientation": "It has its long axis (when stress-free) at about 55° to the film's normal, its twofold axis at about 55° to the film's normal and the normal within its acute angle.", "mean_static_permittivity": {"r²SCAN+rVV10": 22.6, "r²SCAN": 23.2, "PBEsol": 23.3, "LDA": 22.0}, "static_permittivity_normal_to_the_film": {"r²SCAN+rVV10": 21.1, "r²SCAN": 21.2, "PBEsol": 21.6, "LDA": 20.7}, "static_permittivity's_principal_values": {"r²SCAN+rVV10": [15.3, 22.4, 30.2], "r²SCAN": [15.6, 23.0, 31.1], "PBEsol": [16.1, 23.2, 30.7], "LDA": [15.6, 21.8, 28.5]}, "mean_optical_permittivity": {"r²SCAN+rVV10": 4.49, "r²SCAN": 4.46, "PBEsol": 4.86, "LDA": 4.89}, "gap_eV": {"r²SCAN+rVV10": 4.83, "r²SCAN": 4.85, "PBEsol": 4.32, "LDA": 4.3, "HSE06": 6.01}, "lattice_constants_A": {"r²SCAN+rVV10": [5.026, 5.115, 5.327], "r²SCAN": [5.036, 5.131, 5.353], "PBEsol": [5.027, 5.116, 5.328], "LDA": [4.987, 5.071, 5.269]}, "what_explains_them_in_r²SCAN+rVV10": {"angles_deg": [84.5, 87.8, 89.8], "volume_per_cation_site_A3": 34.05, "density_g_per_cm3": 9.78, "by_element": {"Al": {"coordination": 4.6, "bond_A": 1.865, "bader_charge_e": 2.59, "mean_born_charge_e": 3.24, "shift_against_O_pm_per_MV_per_cm": 0.57}, "Hf": {"coordination": 6.2, "bond_A": 2.109, "bader_charge_e": 2.73, "mean_born_charge_e": 5.13, "shift_against_O_pm_per_MV_per_cm": 0.48}, "O": {"coordination": 3.1, "bond_A": 2.092, "bader_charge_e": -1.38, "mean_born_charge_e": -2.54}}, "mean_stress_in_the_plane_GPa": 0.6, "vacancies'_and_guest_anions'_sites": [{"what": "anion vacancy", "bonded_sites": ["Al", "Hf", "Hf"], "nearest_dopant_A": 2.1}], "effective_polar_frequency_per_cm": 288, "ions'_part_of_the_permittivity_33": {"linear": 12.0, "between fields of ±1 MV/cm": 12.0}}}}, "changes": {"from": "HfO2 with Al on 6.25% of the cation sites and compensating vacancies on 1.56% of the O sites, as a (111) film at 0% biaxial strain", "the polar phase's static permittivity normal to the film": {"r²SCAN+rVV10": -0.2, "r²SCAN": 0.5, "PBEsol": -0.4, "LDA": 0.4, "methods_agree_on_the_sign": "no"}, "the polar phase's e33, in C/m²": {"r²SCAN+rVV10": -0.07, "r²SCAN": -0.19, "PBEsol": 0.07, "LDA": -0.16, "methods_agree_on_the_sign": "no"}, "the polar phase's d33 with its plane clamped, in pm/V": {"r²SCAN+rVV10": -1.47, "r²SCAN": -2.3, "PBEsol": -1.1, "LDA": -2.31, "methods_agree_on_the_sign": "yes"}, "the tetragonal phase's static permittivity normal to the film, with its fourfold axis at about 55° to the film's normal": {"r²SCAN+rVV10": -1.6, "r²SCAN": -2.0, "PBEsol": -2.0, "LDA": -1.2, "methods_agree_on_the_sign": "yes", "note": "In at least one method the other case's tetragonal cell is far from its pure phase."}, "the monoclinic phase's static permittivity normal to the film, with its long axis (when stress-free) at about 55° to the film's normal, its twofold axis at about 55° to the film's normal and the normal within its acute angle": {"r²SCAN+rVV10": 0.0, "r²SCAN": 0.1, "PBEsol": -0.3, "LDA": -9.5, "methods_agree_on_the_sign": "too close to tell", "note": "In at least one method the other case's monoclinic cell is far from its pure phase."}}, "r²SCAN+rVV10_structure_of_the_polar_phase": {"cell_A": [[10.402, 0.082, 0.049], [0.061, 9.978, 0.049], [0.061, 0.082, 10.013]], "fractional_positions": {"Al": "0.0078 0.9994 0.9980; 0.7823 0.5021 0.7308", "Hf": "0.9842 0.9953 0.4988; 0.0133 0.7618 0.7542; 0.0144 0.7684 0.2410; 0.9779 0.4934 0.9948; 0.9865 0.4970 0.4985; 0.0038 0.2541 0.7550; 0.0173 0.2562 0.2519; 0.7655 0.9869 0.7565; 0.7573 0.9905 0.2512; 0.7306 0.7409 0.9812; 0.7346 0.7587 0.4998; 0.7675 0.4891 0.2539; 0.7302 0.2682 0.9866; 0.7375 0.2661 0.5128; 0.4919 0.9886 0.0014; 0.4853 0.9930 0.5029; 0.5136 0.7494 0.7473; 0.5188 0.7534 0.2498; 0.4765 0.4879 0.0033; 0.4853 0.4918 0.5053; 0.5103 0.2574 0.7517; 0.5235 0.2585 0.2592; 0.2639 0.9896 0.7539; 0.2695 0.9914 0.2501; 0.2341 0.7578 0.0001; 0.2317 0.7601 0.4994; 0.2581 0.4906 0.7501; 0.2647 0.4890 0.2537; 0.2285 0.2542 0.0023; 0.2335 0.2594 0.5044", "O": "0.8622 0.8471 0.8702; 0.8838 0.8587 0.6206; 0.8629 0.8543 0.3675; 0.9003 0.9164 0.1170; 0.9287 0.5915 0.8147; 0.8161 0.5917 0.5699; 0.9349 0.5927 0.3155; 0.8169 0.5908 0.0780; 0.8472 0.3743 0.8636; 0.8858 0.3643 0.6256; 0.8696 0.3562 0.3761; 0.8805 0.3408 0.1172; 0.9150 0.1028 0.8724; 0.8268 0.1021 0.5951; 0.9252 0.0947 0.3254; 0.6125 0.8827 0.8706; 0.6354 0.8969 0.6244; 0.6160 0.8951 0.3716; 0.6481 0.8764 0.1208; 0.6809 0.6372 0.8117; 0.5624 0.6654 0.5630; 0.6835 0.6563 0.3230; 0.5622 0.6536 0.0667; 0.5947 0.3724 0.8907; 0.6403 0.4021 0.6418; 0.6196 0.3951 0.3830; 0.6333 0.3919 0.1301; 0.6731 0.1487 0.8291; 0.5683 0.1634 0.5732; 0.6870 0.1590 0.3372; 0.6107 0.1307 0.0947; 0.3657 0.8530 0.8763; 0.3824 0.8541 0.6258; 0.3681 0.8542 0.3754; 0.3933 0.8556 0.1242; 0.4276 0.5850 0.8194; 0.3144 0.5893 0.5693; 0.4330 0.5854 0.3187; 0.3091 0.5862 0.0726; 0.3528 0.3549 0.8761; 0.3815 0.3561 0.6274; 0.3705 0.3526 0.3797; 0.3846 0.3470 0.1284; 0.4298 0.0889 0.8267; 0.3193 0.0913 0.5756; 0.4358 0.0895 0.3223; 0.3293 0.0929 0.0726; 0.1092 0.9023 0.8820; 0.1333 0.8966 0.6271; 0.1145 0.8968 0.3742; 0.1474 0.8894 0.1272; 0.1803 0.6625 0.8212; 0.0657 0.6629 0.5715; 0.1802 0.6619 0.3178; 0.0564 0.6664 0.0623; 0.1040 0.3884 0.8743; 0.1310 0.3938 0.6264; 0.1189 0.3940 0.3757; 0.1302 0.3939 0.1245; 0.1753 0.1571 0.8231; 0.0662 0.1583 0.5774; 0.1833 0.1580 0.3268; 0.0694 0.1454 0.0798"}}, "notes_on_the_results": {"doubts": ["In every method the tetragonal cell has distorted with the cell's own period, and only 30 to 34% of the Hf and Zr that could have eight bonds keep them. That can halve its permittivity.", "In every method the monoclinic cell lies 35 to 37% of the way from the pure phase to the tetragonal phase, so its permittivity can be far from an undistorted one's."]}, "run_times": ["one phase's search with PET-MAD, and its r²SCAN+rVV10 relaxations in our DFT code, 6 runs (95 atoms): 929 to 3,244 s each on 4 vCPUs (AMD EPYC).", "one phase's r²SCAN+rVV10 relaxations in our DFT code as a clamped film, with starts and steps from PET-MAD, 3 runs (95 atoms): 159 to 418 s each on 8 vCPUs (AMD EPYC).", "r²SCAN+rVV10 relaxations and responses to fields and strains, for 3 phases, in our DFT code (95 atoms): 6,116 s on 16 vCPUs (Intel Xeon).", "the phases relaxed again in r²SCAN, in our DFT code, with steps from PET-MAD (95 atoms): 493 s on 8 vCPUs (Intel Xeon).", "r²SCAN relaxations and responses to fields and strains, for 3 phases, in our DFT code (95 atoms): 2,532 s on 16 vCPUs (Intel Xeon).", "the phases relaxed again in PBEsol, in our DFT code, with steps from PET-MAD (95 atoms): 138 s on 8 vCPUs (AMD EPYC).", "PBEsol relaxations and responses to fields and strains, for 3 phases, in our DFT code (95 atoms): 2,142 s on 16 vCPUs (Intel Xeon).", "the phases relaxed again in LDA, in our DFT code, with steps from PET-MAD (95 atoms): 151 s on 8 vCPUs (AMD EPYC).", "LDA relaxations and responses to fields and strains, for 3 phases, in our DFT code (95 atoms): 1,690 s on 16 vCPUs (Intel Xeon).", "HSE06 single points in our DFT code, with a search for lower electronic states (95 atoms): 2,605 s on 16 vCPUs (Intel Xeon)."]}